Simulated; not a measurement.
{"formula": "V5Ir2Pt4", "space_group": "Pbam", "property": "Mössbauer parameters", "of": {"nucleus": "193Ir"}, "method": {"name": "r²SCAN", "program": "dft", "known_error": "These runs use the DFT code's usual PAW data, as the ground state did."}, "notes": ["The hyperfine field rests on the calculated magnetic order, leaves out its orbital and dipolar parts, which can be as large, and isn't given as a value. It has hardly been tested at this nucleus, and may be several times off.", "Spin–orbit coupling is left out, which can move the gradients at and beside Ir and Pt. In our tests it moved some heavy elements' by next to nothing, and Bi's in Bi₂Se₃ by over half.", "The gradients are those of the magnetic state, whose order, uneven filling of the orbitals or slight distortion can give a site a gradient or an asymmetry that the structure's symmetry forbids.", "The remaining notes are on the crystal's structure and ground state.", "r²SCAN can give a metal moments that are too large, or that the real one lacks, and can choose the wrong order."], "structure": {"cell": {"a": 6.949, "b": 16.595, "c": 2.738}, "sites": [["V", "2a", 0, 0, 0], ["V", "4g", 0.1268, 0.4343, 0], ["V", "4g", 0.2348, 0.2091, 0], ["Ir", "4h", 0.0419, 0.3051, 0.5], ["Pt", "4h", 0.0785, 0.8572, 0.5], ["Pt", "4h", 0.2147, 0.5697, 0.5]], "relaxed_in": "r²SCAN", "starting_structure": "a calculated one from the Alexandria database"}, "values": {"sites": {"Ir": {"isomer_shift_mm_per_s": 1.74, "quadrupole_splitting_mm_per_s": -0.97, "Vzz_1e21_V_per_m2": -5.92, "asymmetry": 0.62, "Vzz_axis": "along c (towards a neighbouring Ir)", "contact_hyperfine_field_T": null}}}, "ground_state": {"method": "r²SCAN", "program": "dft", "energy_above_hull_meV_per_atom": 54, "magnetic_order": "antiferromagnetic"}, "notes_on_the_results": {"notes": ["The parameters are for atoms at rest. Velocities are for the γ ray of 73 keV. The splitting has the sign of eQVzz, for the ground level's tabulated quadrupole moment Q of +751 mb (Stone, IAEA, INDC(NDS)-0833, 2021).", "At Ir the calculation gives a contact hyperfine field of zero.", "By Löwdin's projections in the DFT code, Ir's d orbitals hold 7.92 electrons, and dxy + dx²−y² − (dxz + dyz)/2 − dz² is +0.04, with z along the axis of Vzz. These counts move charge from anions to cations, so they compare only between sites with like neighbours, and to about 0.03 electron. A positive imbalance makes Vzz more positive, but uneven p orbitals, which aren't counted, often outweigh it.", "The isomer shift is against Ir metal, from the density at the nucleus by a straight line that is fitted to the measured shifts of 7 sites. So few sites make the known error itself unsure, and five of them are complex ions, which we calculated in salts of our own choice."]}, "run_times": {"this_property": ["r²SCAN single point with electric field gradients (44 atoms, 168 k-points, spin-polarised): 12 min on 16 vCPUs (Intel Xeon).", "r²SCAN single point with electric field gradients on a coarser k-mesh as a check (44 atoms, 100 k-points, spin-polarised): 4.8 min on 16 vCPUs (Intel Xeon).", "r²SCAN single point (44 atoms, 180 k-points, spin-polarised): 5.4 min on 16 vCPUs (Intel Xeon).", "Together these used 5.8 vCPU-hours."]}}